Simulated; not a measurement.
{"material": "amorphous SiO₂/largely crystalline HfO₂ with an oxide layer of 50% Li and 50% Nb", "family": "dipole layers between amorphous silica and largely crystalline hafnia", "design": {"dopant": "Li", "codopant": "Nb", "share": 50}, "added_cations_1e14_per_cm2": {"Li": 3.63, "Nb": 3.63}, "method": "Learned potentials made this structure. NEP89 quenched the two films, and PET-MAD relaxed them, and then, with every mass set to 25 u, melted the middle of the stack at 5000 K, held it at 3200 K for 4.5 ps, cooled it to 1400 K in 9 ps and then to 100 K, and relaxed it. r²SCAN at 500 eV (PAW, Γ point, dipole correction) then relaxed it for up to 12 steps, towards 0.12 eV/Å. Atoms tagged 0 stayed where the potentials put them, and those tagged 2 moved as one body. The undoped stacks' and crystalline oxides' values were calculated beforehand in the DFT code, with the same PAW files. A threshold shift is the vacuum step of a blank, which is the same stack with a layer of HfO₂, less this stack's.", "check_against_measurements": "This method missed its check: for six elements, differences between mean shifts were 0.32 V off, where 0.25 was allowed and predicting no change gives 0.44. That supports a large change's direction, and not its size. The other quantities are unchecked. No measured shift was compared for Li. No measured shift was compared for Nb.", "limits": "There is no silicon channel, gate metal or fixed charge, and the layer was put at the interface by hand. The potentials have no explicit long-range electrostatics. PET-MAD's energies favour large dipoles more than r²SCAN's do, so it probably exaggerates differences between layers. The slab's free faces can set its gap. The melt's height is fixed by an assumed volume for each oxide, which the added thickness mostly repeats.", "note": "This is one small glass. Its step scatters from glass to glass by 0.6 to 1.2 V, depending on the layer, so only the mean of many is a prediction. A state's shares are as the DFT code divides it among the atoms, and another division would give other shares.", "zero_of_the_shifts": "The blank only adds HfO₂ to HfO₂, which should shift nothing, yet its vacuum step lies 0.26 ± 0.05 V from that of the stack with no layer, for an unknown cause. So the zero of these shifts is unsure by about that much, and those from the blank were mostly more negative than the measured ones.", "threshold_shift_of_all_cells_V": {"mean": -0.575, "standard_error": 0.079, "cells": 125, "mean_from_the_stack_with_no_layer": -0.315}, "r2SCAN": {"vacuum_step_hafnia_less_silica_eV": -0.869, "slab_gap_eV": 3.34, "highest_filled_state_shares": {"Si": 0.0, "O": 0.95, "Hf": 0.04, "Nb": 0.0, "Li": 0.0}, "lowest_empty_state_shares": {"Si": 0.0, "O": 0.34, "Hf": 0.14, "Nb": 0.52, "Li": 0.0}, "threshold_shift_V": -0.674, "largest_force_left_eV_per_angstrom": 0.093, "dopants": {"Li": {"effective_coordination_number": 2.93, "oxygen_bond_angstrom": 1.934, "share_of_its_oxygens_on_Si": 0.36, "share_of_its_oxygens_on_Hf": 0.64}, "Nb": {"effective_coordination_number": 4.37, "oxygen_bond_angstrom": 1.902, "share_of_its_oxygens_on_Si": 0.11, "share_of_its_oxygens_on_Hf": 0.83}}, "Si_O_Si_bridges": 45, "oxygens_on_one_Si": 6, "O_O_bonds": 0}, "structure_from_the_learned_potentials": {"cell_angstrom": [10.5, 10.5, 29.0], "elements": "Si O Si Si Si O O O O Si O O Si O O O O O Si O O Si O O Si Si O Si O Si O O O O Si O O Si O Si O O O Si Si O Si Si Si O Si O O O Si O O O O O O O O Si O O O O O Si O O Hf O Hf O O O O O O Hf O O O Hf Hf O Hf O O Hf Hf Hf O O Hf O Hf O O Hf Hf Hf O Hf O O O Hf O O Hf Hf Hf O O O O O O Hf O O Hf O O O O O O O O O O Hf O O Hf Hf O O O O Nb O O O Li Nb O O O O Li O O O Nb O O Nb Li Li", "tags": "00001001110001000001110011011001110110111000011011000011100110111100100022121212221221212222211121112112212222112212212112211122222111111211111111111111111111111111", "positions_angstrom": [[8.664, 9.329, 6.463], [10.185, 8.838, 6.402], [7.684, 6.596, 6.316], [7.259, 2.282, 8.742], [8.914, 8.398, 11.432], [2.057, 10.131, 6.384], [5.978, 1.662, 7.948], [2.671, 5.759, 11.702], [4.655, 7.454, 12.171], [2.809, 2.392, 9.265], [9.453, 3.037, 5.469], [3.985, 9.291, 7.859], [4.941, 5.082, 6.489], [10.242, 0.073, 9.509], [10.035, 4.465, 7.718], [1.264, 8.725, 8.448], [8.048, 9.364, 7.983], [1.68, 3.224, 8.516], [7.469, 8.053, 8.783], [3.499, 9.694, 12.895], [3.582, 7.312, 9.741], [1.976, 10.151, 12.645], [6.226, 5.941, 5.973], [8.746, 0.332, 5.853], [5.259, 4.368, 9.413], [3.995, 6.463, 11.071], [8.416, 2.32, 7.627], [9.246, 0.767, 10.59], [4.17, 3.188, 9.537], [5.539, 1.998, 6.403], [4.389, 0.881, 6.132], [0.14, 6.086, 12.423], [10.265, 8.124, 10.558], [7.902, 1.417, 9.969], [3.386, 0.126, 7.174], [2.176, 2.005, 10.661], [0.574, 4.986, 10.147], [2.026, 5.938, 6.337], [8.826, 10.069, 11.644], [4.831, 9.113, 12.098], [6.745, 3.703, 9.344], [6.88, 1.986, 5.48], [7.811, 8.13, 5.715], [4.512, 8.522, 9.161], [0.859, 4.606, 8.632], [10.098, 1.871, 11.427], [1.137, 2.23, 11.846], [1.22, 8.806, 6.826], [1.154, 5.17, 11.635], [5.101, 5.336, 10.695], [9.922, 4.499, 6.09], [8.8, 5.603, 5.694], [1.813, 5.718, 7.938], [5.887, 7.891, 8.642], [0.029, 10.267, 15.011], [1.176, 3.735, 12.384], [6.146, 9.542, 12.862], [4.932, 5.23, 8.093], [3.539, 5.602, 5.871], [1.659, 9.713, 11.095], [1.755, 1.233, 12.933], [0.9, 5.006, 5.573], [4.756, 9.478, 10.482], [0.677, 9.269, 9.86], [7.746, 8.03, 10.364], [8.733, 7.703, 12.859], [4.967, 3.49, 6.179], [1.839, 7.519, 6.084], [0.911, 9.61, 13.764], [8.409, 1.913, 6.056], [7.998, 6.759, 7.931], [3.024, 1.074, 8.417], [6.11, 5.189, 22.005], [7.222, 3.439, 21.714], [3.449, 0.026, 19.469], [9.943, 10.436, 21.517], [3.39, 4.713, 19.41], [7.552, 1.69, 23.528], [10.137, 3.531, 18.107], [4.743, 1.686, 23.48], [9.942, 3.432, 21.513], [3.446, 10.436, 23.103], [0.361, 9.253, 16.258], [1.974, 10.435, 21.711], [7.223, 10.441, 21.715], [2.163, 8.023, 16.342], [0.858, 1.686, 21.994], [0.957, 5.181, 19.915], [0.86, 8.686, 21.996], [2.302, 8.687, 23.526], [2.301, 1.689, 23.52], [8.698, 3.436, 23.101], [0.86, 5.185, 21.995], [8.8, 3.473, 19.528], [4.699, 3.576, 17.334], [0.578, 8.645, 19.989], [6.111, 8.69, 22.003], [3.278, 3.67, 14.563], [8.346, 8.932, 16.477], [3.459, 8.628, 19.899], [4.694, 10.439, 21.52], [3.036, 6.756, 19.567], [5.293, 7.064, 16.453], [8.697, 10.438, 23.103], [7.554, 5.187, 23.531], [0.018, 10.382, 19.319], [9.996, 1.687, 23.473], [4.744, 5.188, 23.479], [1.972, 6.936, 21.713], [6.108, 1.689, 22.004], [1.808, 10.431, 18.415], [0.758, 1.82, 19.935], [3.446, 6.935, 23.105], [3.444, 3.436, 23.103], [7.114, 0.123, 19.052], [9.941, 6.935, 21.513], [4.744, 8.686, 23.476], [7.314, 7.333, 17.569], [2.301, 5.186, 23.525], [8.935, 9.517, 18.368], [1.886, 3.205, 17.016], [8.7, 6.936, 23.104], [7.554, 8.692, 23.53], [3.975, 8.862, 16.536], [1.74, 3.454, 19.125], [8.885, 7.247, 15.426], [4.693, 6.936, 21.52], [9.996, 5.184, 23.47], [4.693, 3.436, 21.521], [1.973, 3.438, 21.708], [9.996, 8.681, 23.472], [5.687, 2.066, 15.629], [6.688, 8.677, 19.871], [7.083, 3.493, 18.299], [8.442, 5.668, 19.46], [10.391, 3.144, 16.103], [1.927, 7.046, 17.967], [7.222, 6.94, 21.72], [5.248, 10.412, 16.233], [5.008, 3.419, 19.355], [6.363, 8.667, 15.573], [4.948, 6.823, 18.417], [6.056, 1.696, 19.944], [7.17, 0.116, 17.023], [6.897, 6.79, 19.291], [5.998, 5.167, 19.968], [3.473, 0.87, 15.75], [10.285, 4.726, 14.907], [2.847, 5.519, 14.375], [6.651, 3.536, 16.418], [0.252, 1.347, 15.355], [8.65, 1.438, 19.425], [1.196, 7.058, 14.785], [3.57, 6.575, 15.673], [10.234, 6.763, 19.648], [8.916, 10.045, 14.808], [5.045, 0.071, 18.235], [3.37, 2.15, 19.399], [3.536, 2.708, 16.006], [8.379, 3.078, 15.92], [6.263, 5.268, 15.857], [10.069, 6.478, 14.228], [7.758, 10.39, 13.256], [7.021, 8.088, 13.722]]}, "structure_after_r2SCAN": {"cell_angstrom": [10.5, 10.5, 29.0], "elements": "Si O Si Si Si O O O O Si O O Si O O O O O Si O O Si O O Si Si O Si O Si O O O O Si O O Si O Si O O O Si Si O Si Si Si O Si O O O Si O O O O O O O O Si O O O O O Si O O Hf O Hf O O O O O O Hf O O O Hf Hf O Hf O O Hf Hf Hf O O Hf O Hf O O Hf Hf Hf O Hf O O O Hf O O Hf Hf Hf O O O O O O Hf O O Hf O O O O O O O O O O Hf O O Hf Hf O O O O Nb O O O Li Nb O O O O Li O O O Nb O O Nb Li Li", "tags": "00001001110001000001110011011001110110111000011011000011100110111100100022121212221221212222211121112112212222112212212112211122222111111211111111111111111111111111", "positions_angstrom": [[8.664, 9.329, 6.463], [10.185, 8.838, 6.402], [7.684, 6.596, 6.316], [7.259, 2.282, 8.742], [8.891, 8.381, 11.431], [2.057, 10.131, 6.384], [5.978, 1.662, 7.948], [2.589, 5.79, 11.666], [4.596, 7.456, 12.153], [2.8, 2.382, 9.274], [9.453, 3.037, 5.469], [3.985, 9.291, 7.859], [4.941, 5.082, 6.489], [10.215, 0.058, 9.499], [10.035, 4.465, 7.718], [1.264, 8.725, 8.448], [8.048, 9.364, 7.983], [1.68, 3.224, 8.516], [7.469, 8.053, 8.783], [3.431, 9.67, 12.899], [3.57, 7.311, 9.717], [1.9, 10.11, 12.648], [6.226, 5.941, 5.973], [8.746, 0.332, 5.853], [5.241, 4.364, 9.415], [3.939, 6.461, 11.057], [8.416, 2.32, 7.627], [9.23, 0.753, 10.59], [4.162, 3.178, 9.531], [5.539, 1.998, 6.403], [4.389, 0.881, 6.132], [0.003, 6.014, 12.373], [10.243, 8.113, 10.554], [7.886, 1.408, 9.967], [3.386, 0.126, 7.174], [2.176, 1.98, 10.67], [0.526, 4.967, 10.131], [2.026, 5.938, 6.337], [8.808, 10.055, 11.644], [4.762, 9.113, 12.09], [6.732, 3.701, 9.347], [6.88, 1.986, 5.48], [7.811, 8.13, 5.715], [4.512, 8.522, 9.161], [0.859, 4.606, 8.632], [10.083, 1.869, 11.404], [1.123, 2.209, 11.845], [1.22, 8.806, 6.826], [1.088, 5.157, 11.62], [5.046, 5.324, 10.702], [9.922, 4.499, 6.09], [8.8, 5.603, 5.694], [1.813, 5.718, 7.938], [5.887, 7.891, 8.642], [-0.122, 10.103, 14.973], [1.177, 3.722, 12.363], [6.076, 9.546, 12.847], [4.932, 5.23, 8.093], [3.539, 5.602, 5.871], [1.638, 9.701, 11.078], [1.68, 1.19, 12.94], [0.9, 5.006, 5.573], [4.716, 9.483, 10.478], [0.655, 9.258, 9.855], [7.729, 8.028, 10.357], [8.65, 7.653, 12.83], [4.967, 3.49, 6.179], [1.839, 7.519, 6.084], [0.793, 9.523, 13.7], [8.409, 1.913, 6.056], [7.998, 6.759, 7.931], [3.024, 1.074, 8.417], [5.773, 5.011, 21.929], [6.884, 3.261, 21.639], [3.187, -0.145, 19.402], [9.606, 10.259, 21.441], [3.084, 4.543, 19.329], [7.215, 1.512, 23.453], [9.833, 3.358, 18.019], [4.406, 1.509, 23.405], [9.605, 3.254, 21.437], [3.108, 10.258, 23.028], [0.249, 9.093, 16.195], [1.636, 10.258, 21.636], [6.886, 10.263, 21.639], [1.963, 7.809, 16.272], [0.521, 1.508, 21.918], [0.622, 5.006, 19.838], [0.523, 8.508, 21.921], [1.964, 8.51, 23.451], [1.964, 1.511, 23.444], [8.36, 3.259, 23.026], [0.523, 5.007, 21.919], [8.507, 3.279, 19.449], [4.425, 3.374, 17.254], [0.278, 8.457, 19.906], [5.774, 8.513, 21.927], [3.087, 3.423, 14.489], [8.076, 8.76, 16.406], [3.2, 8.446, 19.797], [4.357, 10.261, 21.445], [2.728, 6.58, 19.504], [5.068, 6.855, 16.364], [8.36, 10.261, 23.028], [7.217, 5.01, 23.455], [-0.272, 10.199, 19.25], [9.658, 1.51, 23.397], [4.407, 5.01, 23.404], [1.635, 6.758, 21.637], [5.77, 1.512, 21.928], [1.53, 10.282, 18.387], [0.421, 1.667, 19.856], [3.109, 6.758, 23.029], [3.106, 3.258, 23.028], [6.805, -0.056, 18.966], [9.603, 6.758, 21.437], [4.407, 8.508, 23.401], [7.049, 7.166, 17.508], [1.964, 5.008, 23.45], [8.657, 9.347, 18.282], [1.601, 3.04, 16.94], [8.363, 6.759, 23.029], [7.217, 8.515, 23.454], [3.771, 8.635, 16.429], [1.431, 3.283, 19.047], [8.685, 7.084, 15.387], [4.356, 6.759, 21.444], [9.658, 5.007, 23.394], [4.356, 3.259, 21.446], [1.636, 3.26, 21.632], [9.659, 8.504, 23.397], [5.409, 1.854, 15.563], [6.38, 8.505, 19.796], [6.796, 3.29, 18.226], [8.115, 5.474, 19.385], [10.114, 2.978, 16.034], [1.654, 6.859, 17.892], [6.885, 6.762, 21.644], [4.992, 10.217, 16.125], [4.7, 3.246, 19.27], [6.151, 8.462, 15.468], [4.685, 6.622, 18.323], [5.716, 1.498, 19.864], [6.891, -0.066, 16.936], [6.587, 6.61, 19.22], [5.683, 4.982, 19.896], [3.189, 0.65, 15.693], [10.037, 4.545, 14.821], [2.637, 5.248, 14.354], [6.385, 3.317, 16.343], [0.052, 1.192, 15.299], [8.327, 1.258, 19.353], [0.981, 6.879, 14.721], [3.34, 6.324, 15.628], [9.912, 6.579, 19.567], [8.766, 9.868, 14.773], [4.753, -0.114, 18.128], [3.058, 1.982, 19.305], [3.248, 2.485, 15.957], [8.109, 2.832, 15.846], [6.032, 5.048, 15.778], [9.855, 6.32, 14.175], [7.669, 10.382, 13.247], [6.897, 8.028, 13.659]]}, "run_times": ["melt and quench of 2 cells with the learned potential PET-MAD, 64 runs (164 atoms): 2,127 to 5,883 s each on 4 vCPUs (AMD EPYC, Intel Xeon).", "r²SCAN relaxation, 125 runs (164 atoms): 100 to 627 s each on 16 vCPUs (AMD EPYC, Intel Xeon).", "HSE06 single point, 4 runs (164 atoms): 667 to 823 s each on 16 vCPUs (AMD EPYC, Intel Xeon)."]}